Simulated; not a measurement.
{"formula": "V(C4O4)(OH)·3H2O", "space_group": "P-1", "property": "refractive index and optical absorption", "method": {"name": "r²SCAN+U+rVV10 by independent particles, moved to HSE06's gap, without excitons, local fields, phonons or spin–orbit coupling", "program": "dft", "known_error": "We have no test on magnets, and in our tests on 54 other crystals with direct gaps over 1.2 eV, it missed the refractive index measured below the gap by 3% on average."}, "notes": ["In a magnet one shift for all transitions is crude, and those within an ion's own shell, which colour many such crystals, are missing.", "The onsets share the error of HSE06's gap. In our tests on seven magnetic oxides of Ti or V, HSE06's gap was 0.9 to 2.2 eV wider than the measured one.", "Coordinates of k are in the reciprocal axes of the conventional cell.", "The remaining notes are on the crystal's structure and ground state.", "In our tests on oxides, the gap in r²SCAN with a U missed measured ones by 0.5 eV on average, and was about as often too wide as too narrow.", "r²SCAN+U+rVV10 can choose the wrong magnetic order, or give one to a crystal that really has none."], "caution": "Some of these results are doubtful; see the notes after them.", "values": {"refractive_index_at_long_wavelengths": 1.76, "electronic_permittivity": 3.1, "refractive_index_at_589_nm": 1.82, "refractive_index_at_589_nm_by_polarisation": {"at 27° from b": 1.53, "at 55° from a": 1.92, "at 16° from c": 1.96}, "birefringence_at_long_wavelengths": 0.376, "birefringence_at_589_nm": 0.436, "abbe_number": 16, "onset_of_direct_absorption_at_1_per_μm_eV": 3.04, "onset_above_band_gap_eV": 0.0, "onset_of_direct_absorption_at_10_per_μm_eV": 3.89, "direct_absorption_at_589_nm_per_μm": 0, "efficiency_of_an_ideal_solar_cell_0.5_μm_thick_by_direct_absorption_percent": 3.0}, "structure": {"cell": {"a": 7.335, "b": 7.265, "c": 8.183, "alpha": 105.64, "beta": 96.77, "gamma": 112.16}, "sites": [["V", "2i", 0.1948, 0.1942, 0.1061], ["H", "2i", 0.0829, 0.8393, 0.1504], ["H", "2i", 0.1104, 0.4852, 0.78], ["H", "2i", 0.1665, 0.7127, 0.915], ["H", "2i", 0.2867, 0.5538, 0.0495], ["H", "2i", 0.3634, 0.6142, 0.2607], ["H", "2i", 0.4145, 0.7067, 0.7853], ["H", "2i", 0.4724, 0.2268, 0.3685], ["C", "2i", 0.0705, 0.878, 0.644], ["C", "2i", 0.1453, 0.8781, 0.4851], ["C", "2i", 0.2538, 0.0674, 0.7466], ["C", "2i", 0.3272, 0.0743, 0.5896], ["O", "2i", 0.0767, 0.8813, 0.0453], ["O", "2i", 0.0767, 0.7653, 0.3282], ["O", "2i", 0.0935, 0.2346, 0.3291], ["O", "2i", 0.2237, 0.6148, 0.8633], ["O", "2i", 0.2743, 0.5001, 0.1482], ["O", "2i", 0.3254, 0.1894, 0.9032], ["O", "2i", 0.4546, 0.2366, 0.2492], ["O", "2i", 0.4782, 0.204, 0.5612]], "relaxed_in": "r²SCAN+U+rVV10 (U = 1 eV on V)", "starting_structure": "a measured one from the Crystallography Open Database"}, "ground_state": {"method": "r²SCAN+U+rVV10", "program": "dft", "energy_above_hull_meV_per_atom": 134, "magnetic_order": "ferromagnetic", "kind_of_order_is_decided_in_this_method": false}, "notes_on_the_results": {"notes": ["Every transition is moved up by 1.36 eV, which makes the least direct gap 3.04 eV, as in HSE06. That is also its band gap.", "The transition across r²SCAN+U+rVV10's least direct gap, at a point near k = (0.35, −0.52, 0.37), is weak: its Kane energy 2|p|²/m is 0.09 eV, as a mean over polarisations. The first transition at that point whose mean Kane energy is 1 eV or more lies 2.30 eV higher.", "Some polarisation reaches 1 per μm at 3.04 eV, but from 3.36 to 3.58 eV none does, and only at 4.85 eV do they all. The first polarisation lies at 58° from a and the last at 26° from b, 88° apart. In between, the strongest absorption falls back to 0.00 per μm, at 3.46 eV.", "Up to 10 eV, the mean ε₂, smoothed by 0.1 eV, has 7 peaks, of which the lowest in energy and the most prominent are 0.73 at 3.9 eV, 3.7 at 5.3 eV, 4.2 at 5.7 eV and 2.1 at 8.6 eV.", "Sunlight (AM1.5G) offers 1.6 mA/cm² above the band gap of 3.04 eV, of which a film 500 nm thick on a mirror, with no reflection at its front, absorbs 1.2. With only the radiative loss of a perfect absorber with that gap, a film's efficiency would be 3.0%.", "A weaker band lies below the main absorption, and the onset at 1 per μm may be either's.", "The remaining notes are on the crystal's structure and ground state.", "Its volume ends 5% smaller than in the measured structure from which it began. The calculation leaves out thermal and zero-point expansion.", "The magnetic order is undecided, since the lowest states are too close to rank with confidence.", "The gap depends on the order: in r²SCAN+U+rVV10 and on the same k-points, another state, with opposed spins and no net moment, has a gap that is 0.06 eV wider."]}, "run_times": {"this_property": ["HSE06 single point with band energies (40 atoms, 3×3×3 k-mesh, bands at 10 k-points, spin-polarised): 50 s on 16 vCPUs (AMD EPYC).", "r²SCAN+U+rVV10 single point with independent-particle optics (40 atoms, 100 k-points, 190 bands, k·p interpolation between the k-points, spin-polarised): 1.7 min on 16 vCPUs (Intel Xeon).", "r²SCAN+U+rVV10 single point with independent-particle optics (40 atoms, 100 k-points, 1 k-point for the optics, 62 empty bands, spin-polarised): 2.9 min on 16 vCPUs (Intel Xeon).", "Together these used 86 vCPU-minutes."]}}